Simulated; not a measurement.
{"formula": "BaNpS3", "space_group": "Pnma", "property": "band gap", "method": {"name": "HSE06, without phonons or spin–orbit coupling", "program": "dft", "known_error": "We have no test on such magnets, and in our tests on four magnetic dioxides of actinides HSE06 missed the measured gap by 0.3 eV on average."}, "notes": ["Spin–orbit coupling, which is left out, splits a partly filled f shell, and may change this gap markedly.", "The remaining notes are on the crystal's structure and ground state.", "A partly filled 5f shell has several states in r²SCAN, and a calculation can end in one that is up to 0.1 eV per atom above the lowest, with another gap and another ranking of the magnetic orders.", "The ground state's moments on neptunium are the spins alone, without the orbital moments that spin–orbit coupling brings. The real moments on neptunium, and their order, may be quite different, or they may vanish.", "r²SCAN puts the filled 5f levels of neptunium too high and the empty ones too low, so the real gap may be much wider than r²SCAN's.", "r²SCAN+rVV10 can choose the wrong magnetic order, or give one to a crystal that really has none."], "structure": {"cell": {"a": 7.437, "b": 10.329, "c": 7.206}, "sites": [["Ba", "4c", 0.0591, 0.25, 0.4841], ["Np", "4a", 0, 0, 0], ["S", "4c", 0.48, 0.25, 0.5869], ["S", "8d", 0.2038, 0.5458, 0.7024]], "relaxed_in": "r²SCAN+rVV10", "starting_structure": "a guess, made by putting other elements into another crystal's structure, and relaxing or resizing it with learned potentials"}, "values": {"band_gap_eV": 2.11, "gap_type": "direct", "valence_top_at": "Γ", "conduction_bottom_at": "Γ", "least_direct_gap_eV": 2.11, "band_gap_with_spin_orbit_eV": null}, "ground_state": {"method": "r²SCAN+rVV10", "program": "dft", "energy_above_hull_meV_per_atom": 0, "band_gap_eV": 0.8, "band_gap_with_spin_orbit_eV": 0.65, "magnetic_order": "ferromagnetic"}, "notes_on_the_results": {"notes": ["Both edges belong to the majority spin.", "HSE06 with spin–orbit coupling isn't set up here for magnets. The change that the coupling makes in r²SCAN+rVV10 would leave a gap of 1.97 eV, but what it does to this partly filled shell there needn't hold in HSE06."]}, "run_times": {"this_property": ["HSE06 single point with band energies (20 atoms, 18 k-points, bands at 6 k-points, spin-polarised): 18 min on 16 vCPUs (AMD EPYC).", "HSE06 single point with band energies (20 atoms, 18 k-points, bands at 6 k-points, spin-polarised): 8.2 min on 32 vCPUs (Intel Xeon).", "PBEsol+U single point, 2 runs (20 atoms, 4 k-points, spin-polarised): 29 s to 3.4 min each on 4 vCPUs (Intel Xeon).", "PBEsol+U search for the lowest filling of the orbitals (20 atoms, 4 k-points, spin-polarised, light settings): 5.5 min on 4 vCPUs (Intel Xeon).", "Together these used 9.9 vCPU-hours."]}}